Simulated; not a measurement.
{"formula": "RbLi2InCl6", "space_group": "R-3", "property": "electric field gradients and quadrupole couplings", "method": {"name": "r²SCAN+rVV10", "program": "dft", "known_error": "In our tests on 74 crystals, 83 quadrupole couplings of various elements lay typically 10% from the measured ones, and within 25% four times in five, though small ones can be far off."}, "notes": ["The gradients are for atoms at rest. Vzz is the tensor's principal value of largest size. A coupling is the size of eQVzz/h, for the isotope's tabulated quadrupole moment Q (Stone, IAEA, INDC(NDS)-0833, 2021).", "Spin–orbit coupling is left out, which can move the gradients at and beside In. In our tests it moved some heavy elements' by next to nothing, and Bi's in Bi₂Se₃ by over half.", "The remaining notes are on the crystal's structure and ground state.", "The gap of a halide in r²SCAN+rVV10 is typically 25 to 35% too narrow, by our tests."], "values": {"sites": {"Rb": {"Vzz_1e21_V_per_m2": -4.21, "asymmetry": 0.0, "isotope": "87Rb", "quadrupole_coupling_size_MHz": 13.6, "highest_NQR_line_MHz": 6.8}, "Li": {"Vzz_1e21_V_per_m2": 0.006, "asymmetry": 0.0, "isotope": "7Li", "quadrupole_coupling_size_MHz": 0.0061, "highest_NQR_line_MHz": 0.003}, "In": {"Vzz_1e21_V_per_m2": 0.94, "asymmetry": 0.0, "isotope": "115In", "quadrupole_coupling_size_MHz": 17.6, "highest_NQR_line_MHz": 2.93}, "Cl": {"Vzz_1e21_V_per_m2": 9.72, "asymmetry": 0.06, "Vzz_axis": "towards a neighbouring In", "isotope": "35Cl", "quadrupole_coupling_size_MHz": 19.2, "highest_NQR_line_MHz": 9.61}}}, "structure": {"cell": {"a": 6.374, "c": 23.213}, "sites": [["Rb", "3a", 0, 0, 0], ["Li", "6c", 0, 0, 0.1706], ["In", "3b", 0, 0, 0.5], ["Cl", "18f", 0.0017, 0.329, 0.4392]], "relaxed_in": "r²SCAN+rVV10", "starting_structure": "a calculated one from the Alexandria database"}, "ground_state": {"method": "r²SCAN+rVV10", "program": "dft", "energy_above_hull_meV_per_atom": 15, "magnetic_order": "none"}, "notes_on_the_results": {"notes": ["Among the atoms of Cl, Vzz lies along 3 different directions.", "By Löwdin's projections, Cl's p orbital along the axis of Vzz holds 1.73 electrons, and the two across it 1.93 each on average. These counts move charge from anions to cations, so they compare only between sites with like neighbours, and to about 0.03 electron. In our tests an imbalance of under 0.2 electron followed the gradient poorly."]}, "run_times": {"this_property": ["r²SCAN+rVV10 single point with electric field gradients (10 atoms, 196 k-points): 10 s on 4 vCPUs (AMD EPYC).", "r²SCAN+rVV10 single point (10 atoms, 196 k-points): 11 s on 4 vCPUs (AMD EPYC).", "Together these used 84 vCPU-seconds."]}}